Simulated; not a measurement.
{"formula": "Bi4Te5Se", "space_group": "C2/m", "property": "quasiparticle band gap", "method": {"name": "G₀W₀ from HSE06, without phonons or spin–orbit coupling", "program": "dft", "known_error": "In our tests on nine simple compounds of Tl, Pb or Bi, G₀W₀ from r²SCAN was 0.7 eV too wide on average without spin–orbit coupling, and a start from HSE06 adds about 0.25 eV."}, "caution": "The crystal's structure or ground state is in some doubt; see the notes after the results.", "values": {"band_gap_eV": null}, "structure": {"cell": {"a": 19.264, "b": 4.36, "c": 8.583, "beta": 103.84}, "sites": [["Bi", "4i", 0.1726, 0, 0.5785], ["Bi", "4i", 0.484, 0, 0.2442], ["Te", "2a", 0, 0, 0], ["Te", "4i", 0.3309, 0, 0.6853], ["Te", "4i", 0.3305, 0, 0.1561], ["Se", "2c", 0, 0, 0.5]], "relaxed_in": "r²SCAN+rVV10", "starting_structure": "a calculated one from the Alexandria database"}, "ground_state": {"method": "r²SCAN+rVV10", "program": "dft", "energy_above_hull_meV_per_atom": 99, "band_gap_eV": 0.0, "band_gap_with_spin_orbit_eV": 0.0, "magnetic_order": "none"}, "notes_on_the_results": {"notes": ["G₀W₀ gives no result, since HSE06 leaves this crystal with no gap, or one under 0.1 eV, and so would screen it as a metal. It counts as no value, but on 48 k-points and with nothing extrapolated, the gap was 0.06 eV at the start and 0.05 in G₀W₀.", "The remaining notes are on the crystal's structure and ground state.", "The ground state's bands, in r²SCAN+rVV10, touch or overlap only slightly, and that functional can close a real gap.", "Spin–orbit coupling takes the ground state's density of states at the Fermi level from 0.04 to 0.17 per eV per atom."]}, "run_times": {"this_property": ["G₀W₀@HSE06 quasiparticle energies with their ground state, 4 runs (10 atoms): from 31 s (15 k-points, 873 bands, 100 eV screening cutoff) to 53 s (4 k-points, 1,778 bands, 165 eV screening cutoff) on 16 vCPUs (AMD EPYC), summing to 2.8 min.", "G₀W₀@HSE06 quasiparticle energies with their ground state (10 atoms, 4 k-points, 873 bands, 100 eV screening cutoff): 99 s on 4 vCPUs (Intel Xeon).", "G₀W₀@HSE06 quasiparticle energies with their ground state, 2 runs (10 atoms): 1.8 min (48 k-points, 873 bands, 100 eV screening cutoff) and 4.0 min (4 k-points, 3,426 bands, 260 eV screening cutoff) on 60 vCPUs (Intel Xeon).", "r²SCAN+rVV10 single point with band energies (10 atoms, 135 k-points, bands at 5 k-points): 10 s on 16 vCPUs (Intel Xeon).", "Together these used 6.7 vCPU-hours."]}}